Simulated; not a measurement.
{"title": "On fluorinated β-Ga₂O₃(010), with 11.6 F per nm², Al(CH₃)₃ hands one CH₃ to one Ga atom that has 1 already, and leaves with one of the surface's halogen atoms", "sort": "barrier of a ligand exchange", "process": "A model of a step in thermal atomic layer etching. Materials and reagents are varied systematically, so this pair needn't be a known or workable etch.", "equation": "F* + Al(CH₃)₃ → CH₃* + AlF(CH₃)₂", "notation": "A star marks what is bound to the surface. Each gas is the one written molecule, though some would condense or form dimers, as those of Al and Ga do strongly.", "surface": "fluorinated β-Ga₂O₃(010), with 11.6 F per nm². The reacting atom is one of the top Ga atoms, chosen for its bonds to F. Before any exchange it has 3 F and 2 O as neighbours, of which no F is terminal. Only paths that hand the ligand to that atom were searched. It already carries 1 CH₃ in place of as many of the surface's F, in the lowest form that a search with the potential and DFT's relaxations found.", "series": [{"series": "On fluorides and fluorinated surfaces, Al(CH₃)₃ hands one CH₃ to a metal atom that has 1 already, and leaves with one of the surface's halogen atoms", "what_changes": "the surface", "here": "fluorinated β-Ga₂O₃(010), with 11.6 F per nm²"}, {"series": "On fluorinated β-Ga₂O₃(010), with 11.6 F per nm², Al(CH₃)₃ hands one CH₃ after another to one Ga atom", "what_changes": "the number that the atom has already", "here": 1}], "method": {"slab": "The slab was cut from the bulk crystal, with 6 planes, of which the lowest 2 are held. Some of the top layer's O were each exchanged for two F, at places that were sought with the learned potential PET-MAD and ranked in r²SCAN+rVV10. Its back has the same ending, which is held too. For this record DFT relaxed all but the 48 held atoms of the slab's 139 (Ga₄₈CH₃O₅₆F₃₁), in a periodic cell of 11.59 by 12.21 Å at 104° (1.37 nm²) that is 27.5 Å high.", "dft": "Plane-wave PAW DFT, with a cutoff of 570 eV (around which the plane waves fade out), the Γ point alone, Gaussian smearing of 0.02 eV and a dipole correction. Each gas is one molecule in a box, at the same cutoff. Structures were converged on r²SCAN+rVV10's own forces, to 0.03 eV/Å unless a doubt says otherwise, by our optimiser, in which a learned potential only chooses the next point. Each energy is then a single point with a search for lower electronic states, magnetic ones included. The values in HSE06-D3(BJ), rev-vdW-DF2, RPBE and ωB97M-V are such single points on r²SCAN+rVV10's structures, and not those methods' own minima or saddles. RPBE has no dispersion term, so can put a state that dispersion binds, as it does a large adsorbed molecule, far too high.", "search": "Paths were searched with the potential PET-MAD (PET-MAD-S 1.6, learned from r²SCAN without spin), with D3(BJ) added. From 48 choices of reacting atoms it relaxed 328 poses with the bonds half made, tried to climb from 52 of them to saddles, and drove the bonds from 30 other starts, and found 18 paths, repeats included. The choices were of these sorts: Al goes to a terminal F that isn't bonded to that Ga atom; Al goes to a bridging F of the same Ga atom; Al goes to a bridging F that isn't bonded to that Ga atom. One of the lowest paths was then tried in the DFT run that was kept. A path, or another reaction altogether, may exist. Where a path's products lie above its saddle, it was ranked mostly by their energy in the potential.", "warnings": "The optimiser's points go through the program's interface for dynamics, which can warn of a trajectory's energy whenever the search jumps to an unrelated structure. A real change of electronic state at a given structure shows against its single point, and is then listed as a doubt."}, "known_errors": ["This sort missed our check against the temperatures at which chlorosilanes begin to exchange Cl for F on fluoride powders, which tests only an order. Over 14 cases, the path's highest point over the free reagent in r²SCAN+rVV10 put 16 of 22 like pairs (73%) in the measured order, where the mark was 75% and chance gives 50%. No other reagent or sort of surface was tested. Si(CH₃)₄, which doesn't react, lay above SiCl₄ on 5 of the 5 fluorides that have both values, where the mark was 5 of 6. No single step's measured barrier was found.", "A search with twice the effort and another seed led DFT to a highest saddle or a product over 0.1 eV lower in 8 of 28 repeated cases (by up to 1.19 eV), and to another sort of outcome in 3. On bare oxides alone, it found a lower one in 4 of 7. A finer k-mesh changed 14 cases' energies by 0.003 eV on average (0.4% of their mean size), and by at most 0.01.", "Molecules and crystals passed our check of the changes between like cases, against measured or tabulated enthalpies, which include the vibrations that these energies lack. r²SCAN+rVV10's mean errors, with their shares of the enthalpies' mean size, were 0.17 eV (5%) for 19 sublimations of halides, 0.10 eV (9%) for 13 gaseous dimers and adducts, 0.31 eV (33%) for 9 gas reactions that each exchange two to four F for Cl (half of it from InF₃ alone) and 0.33 eV (35%) for 4 reactions that form gaseous acetylacetonates. In the first two groups its values mostly lie above the enthalpies. On r²SCAN+rVV10's structures the four shares were 4, 8, 50 and 52% in HSE06-D3(BJ); 11, 10, 39 and 46% in rev-vdW-DF2; 43, 42, 41 and 53% in RPBE; 4, 5, 35 and 24% in ωB97M-V.", "Energies are electronic ones, extrapolated to no smearing, with no zero-point, thermal or entropy terms and no spin–orbit coupling. They hold for this slab and coverage, and the slab's size wasn't varied for this case.", "No deeper bound state was searched for in this case."], "doubts": ["Some of these results are doubtful; see the notes after them."], "reacting_bonds": {"where_the_product's_search_began": "Al goes to a bridging F of the same Ga atom", "bonds_to_form": ["C145–Ga125", "Al140–F109"], "bonds_to_break": ["Al140–C145"], "bonds_free_to_break_or_stay": ["F109–Ga125"]}, "outcome": "No path for this step was found, so the barrier is unknown. The search ended thus: “The search hadn't ended after 540 DFT calculations.” The product is the lowest that a separate search with the potential found, relaxed by DFT.", "values": [{"quantity": "barrier", "definition": "No path was found.", "eV": null}, {"quantity": "adsorption energy", "definition": "The energy of the adsorbed complex less that of the reactants apart. It's negative where the gas binds. That state is a chemically bound adduct, with Al140–F133 formed. Only places near the reacting sites were searched.", "eV": {"HSE06-D3(BJ)": -2.04, "rev-vdW-DF2": -1.87, "RPBE": -0.84, "ωB97M-V": -2.09}}, {"quantity": "reaction energy", "definition": "The energy of the products apart less that of the reactants apart. It's negative where the step releases energy.", "eV": {"r²SCAN+rVV10": 0.54, "HSE06-D3(BJ)": 0.41, "rev-vdW-DF2": 0.21, "RPBE": -0.21, "ωB97M-V": 0.51}, "agreement": "The slab's 4 methods with dispersion agree on the sign, and span 0.33 eV, or 61% of r²SCAN+rVV10's value. RPBE, without dispersion, has the opposite sign to r²SCAN+rVV10."}, {"quantity": "reaction energy once the surface has settled", "definition": "The same equation's energy, with the surface after in the lowest form that a separate search found for the ligand on that atom. It was relaxed by DFT, at a cutoff of 570 eV throughout, and no path to it was calculated. This record's doubts don't cover that form. In that form the metal atom has moved by 4.6 Å, and the value includes that.", "eV": {"r²SCAN+rVV10": 0.06, "rev-vdW-DF2": -0.21, "HSE06-D3(BJ)": -0.12, "ωB97M-V": -0.01}}], "notes": ["DFT also converged a saddle of a proposed path, at -0.33 eV from the reactants apart, which isn't on the path that is given."], "states": {"about": "All of these are r²SCAN+rVV10's, unless a key names another method. An atom's number is its place in the cell, and a bonded neighbour is any atom within about 1.3 times the sum of the covalent radii, which at a saddle can be a mere contact. Energies count from the surface before the step, with any arriving gas far away. Stiff vibrations are the harmonic ones above 1300 cm⁻¹, of the atoms around the reacting bonds alone. A slab's gap and edges are those of the whole thin slab at its k-points, surface states and underside included, so they aren't the material's own. Where a molecule has no bound empty level, its LUMO is a state of its box. The dipole is the whole cell's, and is positive where its positive end is on top.", "in_order": [{"state": "the surface before the step", "is": "a minimum", "lengths_Å": {"F109–Ga125": 1.94}, "bonded_neighbours_Å": {"F109": "Ga97 1.94, Ga125 1.94", "Ga125": "O116 1.86, O102 1.93, C136 1.92, F109 1.94"}, "bader_charges_e": {"F109": -0.78, "Ga125": 1.69}, "gap_eV": {"r²SCAN+rVV10": 3.12, "HSE06-D3(BJ)": 4.06}, "band_edges_from_the_vacuum_eV": {"r²SCAN+rVV10": {"highest_filled": -9.07, "lowest_empty": -5.95}, "HSE06-D3(BJ)": {"highest_filled": -9.72, "lowest_empty": -5.65}}, "dipole_e_Å": -0.36}, {"state": "the arriving gas", "is": "a molecule of AlC₃H₉", "lengths_Å": {"Al140–C145": 1.95}, "stiff_vibrations_per_cm": [1442, 1447, 3005, 3070, 3099], "bonded_neighbours_Å": {"Al140": "C141 1.95, C145 1.95, C149 1.95", "C145": "H147 1.09, H146 1.09, H148 1.10, Al140 1.95"}, "bader_charges_e": {"Al140": 2.35, "C145": -0.75}, "homo_lumo_gap_eV": {"r²SCAN+rVV10": 5.76, "HSE06-D3(BJ)": 6.42}}, {"state": "the adsorbed complex", "is": "a minimum off the path, the lowest that was found with the gas whole, which may lie at another site", "lengths_Å": {"Al140–C145": 2.47, "Al140–F133": 1.76, "C145–Ga118": 1.99}, "stiff_vibrations_per_cm": [1437, 1484, 2945, 3081, 3127], "bonded_neighbours_Å": {"Ga118": "O116 1.91, O90 1.98, O106 2.08, C145 1.99, F133 2.08, F122 2.12", "F133": "Al140 1.76, Ga118 2.08", "Al140": "F133 1.76, C149 1.93, C141 1.94, C145 2.47", "C145": "H147 1.09, H148 1.09, H146 1.10, Ga118 1.99, Al140 2.47"}, "bader_charges_e": {"Ga118": 1.87, "F133": -0.88, "Al140": 2.42, "C145": -0.54, "sum over the atoms from the gas": 0.5}, "gap_eV": {"r²SCAN+rVV10": 1.98, "HSE06-D3(BJ)": 2.92}, "dipole_e_Å": 0.19, "other_bonds_since_the_reactants": "Ga118–C145 and F133–Al140 formed"}, {"state": "the surface after the step", "is": "a minimum", "lengths_Å": {"C145–Ga125": 1.93}, "stiff_vibrations_per_cm": [1448, 1454, 3033, 3110, 3128], "bonded_neighbours_Å": {"Ga125": "C136 1.93, C145 1.93, O116 1.98, F130 2.21", "C145": "H146 1.09, H148 1.09, H147 1.09, Ga125 1.93"}, "bader_charges_e": {"Ga125": 1.51, "C145": -0.41}, "gap_eV": {"r²SCAN+rVV10": 1.71, "HSE06-D3(BJ)": 2.6}, "band_edges_from_the_vacuum_eV": {"r²SCAN+rVV10": {"highest_filled": -7.45, "lowest_empty": -5.74}, "HSE06-D3(BJ)": {"highest_filled": -8.03, "lowest_empty": -5.43}}, "dipole_e_Å": -0.18, "other_bonds_since_the_reactants": "Ga125–F130 formed, and O102–Ga125 parted"}, {"state": "the leaving gas", "is": "a molecule of AlC₂H₆F", "lengths_Å": {"Al140–F109": 1.66}, "bonded_neighbours_Å": {"F109": "Al140 1.66", "Al140": "F109 1.66, C141 1.94, C149 1.94"}, "bader_charges_e": {"F109": -0.89, "Al140": 2.41}, "homo_lumo_gap_eV": {"r²SCAN+rVV10": 6.15, "HSE06-D3(BJ)": 6.69}}]}, "structures": {"about": "Positions in Å of the reacting groups and the atoms that hold them, with the vacuum along +z. The minima and saddles are r²SCAN+rVV10's. The slab is periodic in its plane, so two bonded atoms may be printed a cell apart.", "the surface before the step": "Ga97 7.21 1.87 13.57; O102 4.32 0.05 13.69; F109 5.74 2.09 14.82; O116 2.79 2.09 14.85; Ga125 4.22 1.01 15.35; F130 1.37 -0.07 16.57; C136 4.36 0.32 17.14", "the surface after the step": "Ga97 7.34 1.82 13.43; O102 4.31 0.00 13.65; O116 2.52 2.18 15.04; Ga125 2.63 1.83 16.99; F130 1.48 -0.01 16.58; C136 4.28 0.86 17.24; C145 1.17 2.76 17.85; H146 1.53 3.31 18.73; H147 0.70 3.48 17.18; H148 0.41 2.05 18.17"}, "notes_on_the_results": {"doubts": ["In the adsorbed complex a ligand has all but passed to another Ga atom, so the adsorption energy includes most of its transfer.", "The given product leaves the surface 0.48 eV above its lowest form, so its reaction energy, and any rise to its products, overstate what the exchange has to cost once the metal atom can move."]}, "run_times": ["search for low forms with the learned potential PET-MAD and D3(BJ), 4 runs (132 to 142 atoms): 1,535 to 4,338 s each on 16 vCPUs (AMD EPYC, Intel Xeon).", "r²SCAN+rVV10 relaxation, with the learned potential PET-MAD choosing the steps, 17 runs (136 to 152 atoms): 47 to 578 s each on 16 vCPUs (AMD EPYC, AMD EPYC 9755, Intel Xeon).", "r²SCAN+rVV10 single point, with a search for lower electronic states, 17 runs (136 to 152 atoms): 73 to 253 s each on 16 vCPUs (AMD EPYC, AMD EPYC 9755, Intel Xeon).", "search for a molecule's low forms with the learned potential OrbMol-v2, 2 runs (10 to 13 atoms): 18 s each on 8 vCPUs (AMD EPYC).", "search for the step's paths with the learned potential PET-MAD and D3(BJ), 2 runs (152 atoms): 7,820 to 13,229 s each on 16 vCPUs (AMD EPYC).", "r²SCAN+rVV10 relaxation of a molecule in the DFT code, with the learned potential PET-MAD choosing the steps, 3 runs (10 to 13 atoms): 21 to 46 s each on 8 vCPUs (AMD EPYC).", "r²SCAN+rVV10 single point of a molecule in the DFT code, with a search for lower electronic states, 5 runs (10 to 13 atoms): 26 to 50 s each on 8 vCPUs (AMD EPYC).", "r²SCAN+rVV10 search for saddles and their ends in the DFT code, with the learned potential PET-MAD choosing the steps, 2 runs (152 atoms): 9,600 to 13,851 s each on 16 vCPUs (AMD EPYC).", "search for the lowest product with the learned potential PET-MAD and D3(BJ) (152 atoms): 339 s on 16 vCPUs (Intel Xeon).", "rev-vdW-DF2 single point of a molecule in the DFT code, with a search for lower electronic states, 4 runs (10 to 13 atoms): 19 to 33 s each on 8 vCPUs (AMD EPYC).", "RPBE single point of a molecule in the DFT code, with a search for lower electronic states, 4 runs (10 to 13 atoms): 11 to 19 s each on 8 vCPUs (AMD EPYC).", "HSE06-D3(BJ) single point of a molecule in the DFT code, with a search for lower electronic states, 4 runs (10 to 13 atoms): 29 to 46 s each on 8 vCPUs (AMD EPYC).", "ωB97M-V single point of a molecule in the DFT code, with a search for lower electronic states, 2 runs (10 to 13 atoms): 115 to 118 s each on 8 vCPUs (AMD EPYC).", "rev-vdW-DF2 single point, with a search for lower electronic states, 7 runs (136 to 152 atoms): 44 to 643 s each on 16 vCPUs (AMD EPYC, AMD EPYC 9755, Intel Xeon).", "RPBE single point, with a search for lower electronic states, 7 runs (136 to 152 atoms): 32 to 354 s each on 16 vCPUs (AMD EPYC, AMD EPYC 9755, Intel Xeon).", "HSE06-D3(BJ) single point, with a search for lower electronic states, 4 runs (136 to 142 atoms): 14 to 25 s each on one H200.", "ωB97M-V single point, with a search for lower electronic states, 4 runs (136 to 142 atoms): 31 to 46 s each on one H200.", "r²SCAN+rVV10 force constants by finite differences in the DFT code, 4 runs (139 to 152 atoms): 588 to 3,369 s each on 16 vCPUs (AMD EPYC, Intel Xeon).", "r²SCAN+rVV10 force constants by finite differences in the DFT code, 2 runs (10 to 13 atoms): 157 to 297 s each on 8 vCPUs (AMD EPYC).", "HSE06-D3(BJ) single point, with a search for lower electronic states (152 atoms): 422 s on 16 vCPUs (AMD EPYC).", "ωB97M-V single point, with a search for lower electronic states (152 atoms): 1,905 s on 16 vCPUs (Intel Xeon).", "HSE06-D3(BJ) single point, with a search for lower electronic states, 2 runs (142 to 152 atoms): 19 to 21 s each on one H100.", "ωB97M-V single point, with a search for lower electronic states, 2 runs (142 to 152 atoms): 44 s each on one H100.", "search for low forms with the learned potential PET-MAD and D3(BJ), 2 runs (132 to 136 atoms): 1,759 to 1,982 s each on 32 vCPUs (AMD EPYC, Intel Xeon).", "r²SCAN+rVV10 relaxation of a molecule in the DFT code, with the learned potential OrbMol-v2 choosing the steps, 2 runs (10 to 13 atoms): 20 to 28 s each on 16 vCPUs (AMD EPYC).", "a run of the DFT code that needed more memory, 2 runs (10 to 13 atoms): 31 to 49 s each on 8 vCPUs (AMD EPYC).", "ωB97M-V single point of a molecule in the DFT code, with a search for lower electronic states, 2 runs (10 to 13 atoms): 19 s each on one H200."]}